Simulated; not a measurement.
{"formula": "Tl2Mg3Cl8", "space_group": "C2/m", "property": "relaxed structure and formation energy", "method": {"name": "r²SCAN+rVV10", "program": "our DFT code"}, "notes": ["A learned potential took the relaxation's first steps, and DFT finished it. No distortion of lower symmetry was looked for, except any that an order of spins or orbitals brings, so the crystal may be unstable against one.", "The values with spin–orbit coupling rest on a further run, with no atom moved. All the others leave it out. In our tests on six compounds, our DFT code and VASP differed by 0.01 eV per atom on average in the coupling's effect on the formation energy.", "The hull is built from a list of measured and predicted phases of these elements, in the same method. Most of those were relaxed by a learned potential and then loosely by DFT, which in a few left the potential's cell as it was.", "Without spin–orbit coupling, which lowers free atoms of Tl, Pb, Bi and Po, the cohesive energy is too high.", "A label such as Mg1 counts that element's sites, in the structure's order.", "The formation energy is relative to hcp Tl, hcp Mg and Cl₂ molecules.", "Our list of phases has no other structure of this formula, so none was compared.", "Without spin–orbit coupling, the gap in r²SCAN+rVV10 of a halide of Tl or Pb is typically about 10% too narrow.", "With spin–orbit coupling a gap in r²SCAN+rVV10 is usually too narrow, so it needn't be nearer the real one than the gap without."], "structure": {"cell": {"a": 15.275, "b": 7.413, "c": 6.427, "beta": 106.9}, "sites": [["Tl", "4i", 0.266, 0, 0.836], ["Mg", "2a", 0, 0, 0], ["Mg", "4h", 0, 0.2594, 0.5], ["Cl", "4i", 0.0942, 0, 0.3963], ["Cl", "4i", 0.3968, 0, 0.5525], ["Cl", "8j", 0.0921, 0.2343, 0.8878]], "relaxed_in": "r²SCAN+rVV10", "before_relaxation": {"source": "a calculated one from the Alexandria database", "space_group": "C2/m", "cell": {"a": 15.524, "b": 7.608, "c": 6.546, "beta": 107.33}, "sites": [["Tl", "4i", 0.2709, 0, 0.8347], ["Mg", "2a", 0, 0, 0], ["Mg", "4h", 0, 0.2586, 0.5], ["Cl", "4i", 0.0925, 0, 0.3962], ["Cl", "4i", 0.3991, 0, 0.5501], ["Cl", "8j", 0.0923, 0.2291, 0.8858]]}}, "values": {"formation_energy_eV_per_atom": -1.898, "energy_above_hull_meV_per_atom": 40, "cohesive_energy_eV_per_atom": 3.49, "band_gap_eV": 4.46, "gap_is_direct": false, "least_direct_gap_eV": 4.68, "density_g_per_cm3": 3.65, "volume_Å3_per_atom": 26.78, "magnetic_order": "none", "formation_energy_with_spin_orbit_eV_per_atom": -1.87, "band_gap_with_spin_orbit_eV": 4.19, "least_direct_gap_with_spin_orbit_eV": 4.3, "dimensions_of_bonding": 3, "is_polar": false, "nearest_neighbours_Å": {"Mg–Cl": 2.47, "Tl–Cl": 3.07}, "neighbours": {"Tl": "6 Cl at 3.07 to 3.27 Å [distorted TlCl₆ trigonal prism]", "Mg1": "6 Cl (4 at 2.47 and 2 at 2.54 Å) [MgCl₆ octahedron, angles 85 to 95°]", "Mg2": "6 Cl (2 at 2.47, 2 at 2.49 and 2 at 2.60 Å) [MgCl₆ octahedron, angles 83 to 97°]", "Cl1": "3 Mg (1 at 2.54 and 2 at 2.60 Å) and 1 Tl at 3.25 Å", "Cl2": "2 Mg at 2.47 Å (93° apart) and 1 Tl at 3.07 Å", "Cl3": "2 Mg at 2.47 and 2.49 Å (98° apart) and 2 Tl at 3.08 and 3.27 Å"}, "shortest_distances_of_other_pairs_Å": {"Mg–Mg": 3.57}, "lowest_mixture_of_other_formulas": [{"formula": "TlMgCl3", "space_group": "Pnma", "share_of_atoms": 0.769, "formation_energy_eV_per_atom": -1.85, "structure_is_from": "OQMD"}, {"formula": "MgCl2", "space_group": "R-3m", "share_of_atoms": 0.231, "formation_energy_eV_per_atom": -2.229, "structure_is_from": "the Materials Project"}], "energy_above_that_mixture_meV_per_atom": 40}, "notes_on_the_results": {"notes": ["Through its 6 Cl, Tl shares edges with 2 Tl and 3 Mg, and corners with 7 Mg. Through its 6 Cl, Mg1 shares edges with 2 Tl and 4 Mg, and corners with 6 Tl. Through its 6 Cl, Mg2 shares edges with 2 Tl and 4 Mg, and corners with 4 Tl.", "The relaxed crystal is itself among the listed phases, one from Alexandria.", "No moments survive from a start with parallel spins.", "The band gap is indirect, from the zone-boundary point k = (1, 0, 0) to a point near k = (0.89, 0.33, −0.44). The least direct gap lies at a point near k = (0.8, 0.33, −0.28). Here k is in the reciprocal axes of the conventional cell."], "on_the_method": {"known_error": "On compounds with a large volume per atom in our tests, it missed measured formation enthalpies by 0.06 eV per atom and volumes by 1.7% on average. Its competing phases and elements may have used any of our builds. Put on one zero, their energies agreed within 0.13 meV per atom in nine of ten, but about one magnetic run in fifty ended in another state."}}, "run_times": {"relaxation_and_ground_state": ["The learned potential PET-MAD, first guess at the structure, which DFT may not use (13 atoms): 17 s on 4 vCPUs (Intel Xeon).", "Our DFT code, r²SCAN+rVV10 single point, 2 runs (13 atoms): 7 s (24 k-points) and 10 s (30 k-points, spin-polarised) on 4 vCPUs.", "Our DFT code, r²SCAN+rVV10 relaxation, 2 runs (13 atoms): 10 s (30 k-points, 7 steps) and 11 s (120 k-points, 2 steps) on 4 vCPUs (AMD EPYC 9R45).", "Our DFT code, r²SCAN+rVV10 single point with band energies, 3 runs (13 atoms, 30 k-points): from 11 s (bands at 36 k-points) to 23 s (bands at 62 k-points) on 4 vCPUs (Intel Xeon 6975P-C), summing to 48 s.", "Our DFT code, r²SCAN+rVV10+SOC single point with band energies (13 atoms, 24 k-points, bands at 12 k-points): 3 s on one H100 GPU.", "Our DFT code, r²SCAN+rVV10+SOC single point with band energies (13 atoms, 24 k-points, with a search for the band edges over many further k-points): 13 s on 16 vCPUs (AMD EPYC).", "Together these used 10 vCPU-minutes and 3 s of an H100."]}}